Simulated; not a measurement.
{"series": "The ions of MHMe3, in the gas", "what_changes": "the central atom, M", "about": "These values are gathered from the members' own records, and the series may have further members that aren't given here. A pair of members is compared in the methods that have both. The methods disagree on it if two put it in opposite orders, each by more than any stated margin, and it's otherwise too close to tell if one is within that margin. Signs are counted likewise. A percentage is null where the mean size is within the margin. Agreement between methods doesn't show that they're right.", "quantities": [{"quantity": "the vertical ionisation energy, in eV", "methods_and_checks": [{"for": ["PtHMe3"], "about": "Single points in PySCF, in a triple-zeta basis with diffuse functions (quadruple zeta for CCSD(T)), on ωB97X-D3(BJ) structures, with a shared spin–orbit shift and, unless the value is vertical, zero-point energy. A member may never have been made. The check that follows covers only the members that are marked as within it. On 24 measured vertical ionisation energies of transition metals' compounds (d⁰ and d¹⁰ halides and oxides, metallocenes and two carbonyls), ωB97M-V is off by a mean of 0.22 eV (2.3%), which passes the limit of 5% that was set beforehand, as do its trends."}, {"for": ["SiHMe3", "GeHMe3", "SnHMe3"], "about": "Single points in PySCF, in a triple-zeta basis with diffuse functions (quadruple zeta for CCSD(T)), on ωB97X-D3(BJ) structures, with a shared spin–orbit shift and, unless the value is vertical, zero-point energy. A member may never have been made. The check that follows covers only the members that are marked as within it. On 58 measured vertical ionisation energies of main-group molecules (all closed-shell, and mostly halides, hydrides and organics), ωB97M-V is off by a mean of 0.14 eV (1.3%), which passes the limit of 3% that was set beforehand, as do its trends."}], "members": [{"member": "PtHMe3", "ωB97M-V": 8.45, "PBE0-D3(BJ)": 8.24, "r²SCAN-D4": 8.14, "B2GP-PLYP-D3(BJ)": 8.31, "CCSD(T)": 8.41}, {"member": "SiHMe3", "ωB97M-V": 10.73, "PBE0-D3(BJ)": 10.48, "r²SCAN-D4": 10.28, "B2GP-PLYP-D3(BJ)": 10.76, "CCSD(T)": 10.9}, {"member": "GeHMe3", "ωB97M-V": 10.37, "PBE0-D3(BJ)": 10.17, "r²SCAN-D4": 10.01, "B2GP-PLYP-D3(BJ)": 10.38, "CCSD(T)": 10.5}, {"member": "SnHMe3", "ωB97M-V": 9.88, "PBE0-D3(BJ)": 9.65, "r²SCAN-D4": 9.49, "B2GP-PLYP-D3(BJ)": 9.81, "CCSD(T)": 9.93}], "agreement": {"margin": 0.05, "all methods": {"on_each_member's_sign": {"agree": 4, "disagree": 0}, "on_each_pair's_order": {"agree": 6, "disagree": 0}}, "PBE0-D3(BJ) against ωB97M-V": {"on_each_member's_sign": {"agree": 4, "disagree": 0}, "on_each_pair's_order": {"agree": 6, "disagree": 0}, "mean_difference": -0.222, "mean_absolute_difference_as_percent_of_the_mean_size": 2.3, "mean_absolute_difference_in_changes_between_members_as_percent_of_their_mean_size": 2.3}, "r²SCAN-D4 against ωB97M-V": {"on_each_member's_sign": {"agree": 4, "disagree": 0}, "on_each_pair's_order": {"agree": 6, "disagree": 0}, "mean_difference": -0.377, "mean_absolute_difference_as_percent_of_the_mean_size": 3.8, "mean_absolute_difference_in_changes_between_members_as_percent_of_their_mean_size": 6.1}, "B2GP-PLYP-D3(BJ) against ωB97M-V": {"on_each_member's_sign": {"agree": 4, "disagree": 0}, "on_each_pair's_order": {"agree": 6, "disagree": 0}, "mean_difference": -0.0425, "mean_absolute_difference_as_percent_of_the_mean_size": 0.6, "mean_absolute_difference_in_changes_between_members_as_percent_of_their_mean_size": 8.0}, "CCSD(T) against ωB97M-V": {"on_each_member's_sign": {"agree": 4, "disagree": 0}, "on_each_pair's_order": {"agree": 6, "disagree": 0}, "mean_difference": 0.0775, "mean_absolute_difference_as_percent_of_the_mean_size": 1.0, "mean_absolute_difference_in_changes_between_members_as_percent_of_their_mean_size": 9.7}}}, {"quantity": "the adiabatic ionisation energy, in eV", "methods_and_checks": [{"for": ["PtHMe3"], "about": "Single points in PySCF, in a triple-zeta basis with diffuse functions (quadruple zeta for CCSD(T)), on ωB97X-D3(BJ) structures, with a shared spin–orbit shift and, unless the value is vertical, zero-point energy. A member may never have been made. Each ion has the lowest form that any start reached. Other isomers weren't searched for, and may lie lower. The check that follows covers only the members that are marked as within it. On 23 measured adiabatic ionisation energies of transition metals' compounds (small oxides, carbonyls, Cp compounds and three monofluorides), ωB97M-V is off by a mean of 0.22 eV (2.9%), which passes the limit of 5% that was set beforehand, as do its trends."}, {"for": ["SiHMe3", "GeHMe3", "SnHMe3"], "about": "Single points in PySCF, in a triple-zeta basis with diffuse functions (quadruple zeta for CCSD(T)), on ωB97X-D3(BJ) structures, with a shared spin–orbit shift and, unless the value is vertical, zero-point energy. A member may never have been made. Each ion has the lowest form that any start reached. Other isomers weren't searched for, and may lie lower. The check that follows covers only the members that are marked as within it. On 34 measured adiabatic ionisation energies of main-group molecules (mostly small hydrides, halides and alkyls, and none of Ga, In, Sn or Zn), ωB97M-V is off by a mean of 0.16 eV (1.6%), which passes the limit of 3% that was set beforehand, as do its trends."}], "members": [{"member": "PtHMe3", "ωB97M-V": 7.77, "PBE0-D3(BJ)": 7.62, "r²SCAN-D4": 7.49, "B2GP-PLYP-D3(BJ)": 7.73, "CCSD(T)": 7.84}, {"member": "SiHMe3", "ωB97M-V": 9.62, "PBE0-D3(BJ)": 9.49, "r²SCAN-D4": 9.39, "B2GP-PLYP-D3(BJ)": 9.58, "CCSD(T)": 9.71}, {"member": "GeHMe3", "ωB97M-V": 9.27, "PBE0-D3(BJ)": 9.17, "r²SCAN-D4": 9.07, "B2GP-PLYP-D3(BJ)": 9.25, "CCSD(T)": 9.39}, {"member": "SnHMe3", "ωB97M-V": 8.87, "PBE0-D3(BJ)": 8.75, "r²SCAN-D4": 8.65, "B2GP-PLYP-D3(BJ)": 8.81, "CCSD(T)": 8.95}], "agreement": {"margin": 0.05, "all methods": {"on_each_member's_sign": {"agree": 4, "disagree": 0}, "on_each_pair's_order": {"agree": 6, "disagree": 0}}, "PBE0-D3(BJ) against ωB97M-V": {"on_each_member's_sign": {"agree": 4, "disagree": 0}, "on_each_pair's_order": {"agree": 6, "disagree": 0}, "mean_difference": -0.125, "mean_absolute_difference_as_percent_of_the_mean_size": 1.4, "mean_absolute_difference_in_changes_between_members_as_percent_of_their_mean_size": 2.7}, "r²SCAN-D4 against ωB97M-V": {"on_each_member's_sign": {"agree": 4, "disagree": 0}, "on_each_pair's_order": {"agree": 6, "disagree": 0}, "mean_difference": -0.232, "mean_absolute_difference_as_percent_of_the_mean_size": 2.6, "mean_absolute_difference_in_changes_between_members_as_percent_of_their_mean_size": 4.2}, "B2GP-PLYP-D3(BJ) against ωB97M-V": {"on_each_member's_sign": {"agree": 4, "disagree": 0}, "on_each_pair's_order": {"agree": 6, "disagree": 0}, "mean_difference": -0.04, "mean_absolute_difference_as_percent_of_the_mean_size": 0.5, "mean_absolute_difference_in_changes_between_members_as_percent_of_their_mean_size": 2.0}, "CCSD(T) against ωB97M-V": {"on_each_member's_sign": {"agree": 4, "disagree": 0}, "on_each_pair's_order": {"agree": 6, "disagree": 0}, "mean_difference": 0.09, "mean_absolute_difference_as_percent_of_the_mean_size": 1.0, "mean_absolute_difference_in_changes_between_members_as_percent_of_their_mean_size": 2.7}}}, {"quantity": "the peak of the total cross section for ionisation by electrons, in Å²", "methods_and_checks": [{"for": ["PtHMe3"], "about": "The binary-encounter-Bethe (BEB) model, on PySCF's Hartree–Fock orbitals with its threshold moved to DFT's ionisation energy, or on G₀W₀'s levels from ωB97X-D3(BJ). Both have core potentials beyond Ne. On 1 measured peak cross section of a transition metal's compound, BEB on Hartree–Fock's levels is off by 0.30 Å² (2.0%), but that is too few to judge."}, {"for": ["SiHMe3", "GeHMe3", "SnHMe3"], "about": "The binary-encounter-Bethe (BEB) model, on PySCF's Hartree–Fock orbitals with its threshold moved to DFT's ionisation energy, or on G₀W₀'s levels from ωB97X-D3(BJ). Both have core potentials beyond Ne. On 13 measured peak cross sections of main-group molecules (etchants, CO2 and halides of Si, Ga, Ge and Sn), BEB on Hartree–Fock's levels is off by a mean of 1.54 Å² (20.6%), and it misses the limits that were set beforehand (20% in values, 50% in their differences, and 85% of those with the right sign). On those 13, BEB on G₀W₀'s levels is off by 22.7%, and misses the limits too. On 7 more (alcohols, oxides of nitrogen and C2H2), which are too few to judge, the two are off by 12.5% and 20.6%, or 16.1% and 19.5% with a rough value for SiMe4."}], "members": [{"member": "PtHMe3", "BEB on Hartree–Fock's levels": 15.4, "BEB on G₀W₀'s levels": 18.0}, {"member": "SiHMe3", "BEB on Hartree–Fock's levels": 12.6, "BEB on G₀W₀'s levels": 13.5}, {"member": "GeHMe3", "BEB on Hartree–Fock's levels": 12.9, "BEB on G₀W₀'s levels": 13.8}, {"member": "SnHMe3", "BEB on Hartree–Fock's levels": 13.6, "BEB on G₀W₀'s levels": 14.5}], "agreement": {"BEB on G₀W₀'s levels against BEB on Hartree–Fock's levels": {"on_each_member's_sign": {"agree": 4, "disagree": 0}, "on_each_pair's_order": {"agree": 6, "disagree": 0}, "mean_difference": 1.33, "mean_absolute_difference_as_percent_of_the_mean_size": 9.7, "mean_absolute_difference_in_changes_between_members_as_percent_of_their_mean_size": 56.0}}}, {"quantity": "the mean static electronic polarisability, in Å³", "methods_and_checks": ["ωB97M-V without its VV10 term, in PySCF, with all electrons in x2c-TZVPPall and diffuse functions. The polarisability is the electronic part alone, from the dipole in small static fields. The check that follows covers only the members that are marked as within it. On 16 measured polarisabilities (of hydrides, halides, three metallocenes and OsO4), ωB97M-V is off by a mean of 0.31 Å³ (3.6%), which passes the limit of 6% that was set beforehand, as do its trends."], "members": [{"member": "PtHMe3", "ωB97M-V": 12.7}, {"member": "SiHMe3", "ωB97M-V": 9.94}, {"member": "GeHMe3", "ωB97M-V": 10.6}, {"member": "SnHMe3", "ωB97M-V": 12.1}]}]}